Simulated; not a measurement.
{"formula": "MgMo3S4", "space_group": "P-1", "property": "orbital make-up of the electronic states", "method": {"name": "r²SCAN, with Löwdin's projections of the states", "program": "our DFT code", "known_error": "In our tests on 61 crystals, our DFT code and VASP agreed within 0.05 eV on a centre and 1 point on a share nine times in ten, but another choice of orbitals often changes a share by 10 to 60% of itself, and typically moves a centre by 0.1 eV, or by 0.3 for an early metal's d and 0.7 for a metal's p."}, "notes": ["Our DFT code projects the states on free atoms' orbitals, made orthogonal by Löwdin's method, and our own script averages over energy, so counts and shares are approximate.", "A shell's centre is the mean energy of the middle 80% of its filled states, over all its element's atoms, and its marks are the means around their 10% and 90% points. Its count includes its share of the bonds, so a formally empty shell has one too.", "Energies are from the valence-band top, and states are counted down to −17 eV. A shell may have gaps between its marks, so its centre is a mean and needn't be a level. Weight in a distant band can pull a mark far out, and the centre too.", "The shares of the highest filled and the lowest empty state are means over any states that are degenerate with them. Those within 0.3 eV can differ, since a flatter band nearby can outweigh that state.", "The rest of the states lies in shells that aren't named, such as most elements' outer s, or in no orbital, as between the atoms. Most metals' empty p shells aren't projected on, so their neighbours' counts and shares take in part of that weight.", "The remaining notes are on the crystal's structure and ground state.", "The gap in r²SCAN is typically 20 to 30% too narrow, by our tests."], "structure": {"cell": {"a": 6.571, "b": 6.627, "c": 6.691, "alpha": 100.07, "beta": 90.94, "gamma": 98.09}, "sites": [["Mg", "2i", 0.0167, 0.209, 0.3973], ["Mo", "2i", 0.2306, 0.4043, 0.0438], ["Mo", "2i", 0.4164, 0.5313, 0.7359], ["Mo", "2i", 0.4589, 0.7718, 0.1039], ["S", "2i", 0.1441, 0.7061, 0.902], ["S", "2i", 0.2028, 0.1731, 0.7101], ["S", "2i", 0.2688, 0.6232, 0.3872], ["S", "2i", 0.364, 0.1384, 0.2106]], "relaxed_in": "r²SCAN", "starting_structure": "a calculated one from the Alexandria database"}, "values": {"filled_shells": {"Mo 4d": {"electrons_per_atom": 5.2, "centre_eV": -2.63, "lower_mark_eV": -6.9, "upper_mark_eV": -0.5}, "S 3p": {"electrons_per_atom": 4.7, "centre_eV": -4.11, "lower_mark_eV": -6.1, "upper_mark_eV": -1.7}}, "shares_within_0.3_eV_of_the_valence_band_top_percent": {"Mo 4d": 68, "S 3p": 27, "the rest": 5}, "shares_within_0.3_eV_of_the_conduction_band_bottom_percent": {"Mo 4d": 74, "S 3p": 9, "the rest": 16}, "shares_of_the_highest_filled_state_percent": {"Mo 4d": 65, "S 3p": 30, "the rest": 5}, "shares_of_the_lowest_empty_state_percent": {"Mo 4d": 77, "S 3p": 7, "the rest": 16}}, "ground_state": {"method": "r²SCAN", "program": "our DFT code", "energy_above_hull_meV_per_atom": 0, "magnetic_order": "none"}, "run_times": {"this_property": ["Our DFT code, r²SCAN single point with density of states (16 atoms, 4×4×4 k-mesh, 9×9×9 k-mesh for the density of states): 51 s on 16 vCPUs (AMD EPYC)."]}}